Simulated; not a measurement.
{"formula": "Li4Er3TmS8", "space_group": "R-3m", "property": "relaxed structure and formation energy", "method": {"name": "r²SCAN", "program": "our DFT code", "known_error": "On compounds of trivalent lanthanides with 4f in the core in our tests, it missed measured volumes by 1.5% and five formation enthalpies by 0.1 eV per atom on average. Its competing phases and elements may have used any of our builds. Put on one zero, their energies agreed within 0.13 meV per atom in nine of ten, but about one magnetic run in fifty ended in another state."}, "notes": ["A learned potential took the relaxation's first steps, and DFT finished it. No distortion of lower symmetry was looked for, except any that an order of spins or orbitals brings, so the crystal may be unstable against one.", "The hull is built from a list of measured and predicted phases of these elements, in the same method. Most of those were relaxed by a learned potential and then loosely by DFT, which in a few left the potential's cell as it was.", "A label such as Li1 counts that element's sites, in the structure's order.", "The formation energy is relative to bcc Li, hcp Er (taken without spin, though weak 5d moments would lower that metal by about 20 meV per atom in r²SCAN with 4f frozen), hcp Tm (taken without spin, though weak 5d moments would lower that metal by about 25 meV per atom in r²SCAN with 4f frozen) and orthorhombic S₈.", "Our list of phases has no other structure of this formula, so none was compared.", "Er and Tm are calculated as trivalent, with their 4f electrons held in the core, so those moments and levels are left out. Their PAW files are pslibrary's, regenerated with an added f projector that was set by agreement with VASP.", "Holding 4f in the core leaves false steps in formation energy from one lanthanide to the next. The energy above the hull mostly cancels these steps. A frozen 4f shell overstates the lanthanides' contraction. In our r²SCAN tests against measured cells, insulators' volumes were typically 2% too large with Pr or Nd and 1 to 2% too small with Dy to Tm, against 0.5% too large with Y, La or Lu. Tm's empty 4f level may really lie below the conduction band, and narrow the gap.", "The gap in r²SCAN is usually too narrow, unless a real 4f level lies inside it."], "caution": "Some of these results are doubtful; see the notes after them.", "values": {"formation_energy_eV_per_atom": -2.137, "energy_above_hull_meV_per_atom": 0, "band_gap_eV": 2.41, "density_g_per_cm3": 4.99, "volume_Å3_per_atom": 19.85, "magnetic_order_without_4f_moments": "none", "dimensions_of_bonding": 3, "is_polar": false, "nearest_neighbours_Å": {"Tm–S": 2.69, "Er–S": 2.7, "Li–S": 2.71}, "neighbours": {"Li1": "6 S at 2.72 Å [LiS₆ octahedron]", "Li2": "6 S (4 at 2.71 and 2 at 2.72 Å) [LiS₆ octahedron]", "Er": "6 S at 2.70 Å [ErS₆ octahedron]", "Tm": "6 S at 2.69 Å [TmS₆ octahedron]", "S1": "3 Er at 2.70 Å and 3 Li at 2.72 Å", "S2": "1 Tm at 2.69 Å, 2 Er at 2.70 Å and 3 Li (2 at 2.71 and 1 at 2.72 Å)"}, "shortest_distances_of_other_pairs_Å": {"Li–Er": 3.8, "Li–Tm": 3.8, "Li–Li": 3.86, "Er–Er": 3.86, "Er–Tm": 3.86}, "lowest_mixture_of_other_formulas": [{"formula": "LiErS2", "space_group": "R-3m", "share_of_atoms": 0.75, "formation_energy_eV_per_atom": -2.135, "structure_is_from": "the Materials Project"}, {"formula": "LiTmS2", "space_group": "R-3m", "share_of_atoms": 0.25, "formation_energy_eV_per_atom": -2.141, "structure_is_by_analogy": true}], "energy_above_that_mixture_meV_per_atom": 0}, "structure": {"cell": {"a": 7.72, "c": 18.463}, "sites": [["Li", "3a", 0, 0, 0], ["Li", "9e", 0.5, 0, 0], ["Er", "9d", 0.5, 0, 0.5], ["Tm", "3b", 0, 0, 0.5], ["S", "6c", 0, 0, 0.2493], ["S", "18h", 0.1661, 0.8339, 0.5825]], "relaxed_in": "r²SCAN", "before_relaxation": {"source": "a calculated one from the Alexandria database", "space_group": "R-3m", "cell": {"a": 7.745, "c": 18.497}, "sites": [["Li", "3a", 0, 0, 0], ["Li", "9e", 0.5, 0, 0], ["Er", "9d", 0.5, 0, 0.5], ["Tm", "3b", 0, 0, 0.5], ["S", "6c", 0, 0, 0.2496], ["S", "18h", 0.1662, 0.8338, 0.5828]]}}, "notes_on_the_results": {"notes": ["Through its 6 S, Li1 shares edges with 6 Li and 6 Er, and corners with 6 Tm. Through its 6 S, Li2 shares edges with 6 Li, 4 Er and 2 Tm, and corners with 6 Er. Through its 6 S, Er shares edges with 6 Li, 4 Er and 2 Tm, and corners with 6 Li. Through its 6 S, Tm shares edges with 6 Li and 6 Er, and corners with 6 Li.", "No moments survive from a start with parallel spins.", "Whether the band gap is direct is left open, since the calculated cell is nearly 4 copies of a smaller one, whose bands it folds together."]}, "run_times": {"relaxation_and_ground_state": ["The learned potential PET-OMat, first guess at the structure, which DFT may not use (16 atoms): 7 s on 4 vCPUs (AMD EPYC).", "Our DFT code, r²SCAN single point, 2 runs (16 atoms): 13 s (3×3×3 k-mesh, spin-polarised) and 19 s (5×5×5 k-mesh) on 4 vCPUs (Intel Xeon).", "Our DFT code, r²SCAN relaxation (16 atoms, 3×3×3 k-mesh, 6 steps): 16 s on 4 vCPUs (Intel Xeon).", "Our DFT code, r²SCAN single point with band energies (16 atoms, 3×3×3 k-mesh, bands at 49 k-points): 11 s on 16 vCPUs (Intel Xeon).", "Our DFT code, r²SCAN single point with band energies (16 atoms, 3×3×3 k-mesh, bands at 15 k-points): 13 s on 4 vCPUs (Intel Xeon).", "Together these used 7.5 vCPU-minutes."]}}